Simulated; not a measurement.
{"formula": "CaLa3Co2O8", "space_group": "Cm", "property": "magnetic ordering temperature, exchange couplings and magnons", "method": {"name": "r²SCAN+U (U = 2.3 eV on Co) fit to collinear orders' energies, with a classical Monte Carlo", "program": "The DFT code and UppASD 6.0.2", "known_error": "On oxides and fluorides with a U it was mostly too low, and came within a quarter of the measured ordering temperature for 7 of 9 in our first test but only 1 of 11 in a second, where it gave 0.1 to 2 times the measured one, and it was far too high for a ferromagnetic iodide."}, "notes": ["The couplings are from the energies of collinear orders, with the relaxed crystal held. 13 runs were made, in cells of up to 56 atoms. The k-meshes have 30 to 60 points.", "The Curie–Weiss temperature is much rougher than an ordering temperature, and can have the wrong sign where couplings compete.", "A coupling's neighbours are the number of such pairs that an atom of its first site has, on average.", "With a U the couplings and magnons may still be too strong. Classical spins order too low, which can hide that in the temperature.", "An element's sites are numbered as they come in the structure.", "The remaining notes are on the crystal's structure and ground state.", "In our tests on oxides, the gap in r²SCAN with a U missed measured ones by 0.5 eV on average, and was about as often too wide as too narrow.", "r²SCAN+U can choose the wrong magnetic order, or give one to a crystal that really has none.", "With a U, an order of the d orbitals can distort a crystal far more than it really does."], "caution": "Some of these results are doubtful; see the notes after them.", "values": {"neel_temperature_K": 188, "mean_field_temperature_K": 484, "curie_weiss_temperature_K": 457, "model_keeps_the_order": true, "magnon_bandwidth_meV": 223, "mean_spins_with_what_they_induce_μB": {"Co1": 3.0, "Co2": 2.0}, "chief_couplings": [{"pair": "Co1–Co2", "distance_Å": 3.83, "neighbours": 4, "J_meV": 33.5}, {"pair": "Co1–Co1", "distance_Å": 5.35, "neighbours": 2, "J_meV": 14.3}, {"pair": "Co1–Co1", "distance_Å": 5.49, "neighbours": 2, "J_meV": -14.2}, {"pair": "Co2–Co2", "distance_Å": 5.35, "neighbours": 2, "J_meV": -9.0}]}, "measured": ["Measured on La1.5Ca0.5CoO4 (alloy): Néel temperature 52 K (single crystal, neutron scattering)."], "structure": {"cell": {"a": 12.599, "b": 5.347, "c": 5.493, "beta": 90.51}, "sites": [["Ca", "2a", 0, 0, 0], ["La", "2a", 0.2161, 0, 0.4985], ["La", "2a", 0.4979, 0, 0.4685], ["La", "2a", 0.7189, 0, 0.975], ["Co", "2a", 0.3629, 0, 0.9847], ["Co", "2a", 0.8639, 0, 0.4853], ["O", "2a", 0.0363, 0, 0.4276], ["O", "2a", 0.1846, 0, 0.9358], ["O", "2a", 0.5344, 0, 0.029], ["O", "2a", 0.6807, 0, 0.5301], ["O", "4b", 0.3464, 0.2541, 0.2421], ["O", "4b", 0.372, 0.2561, 0.7305]], "relaxed_in": "r²SCAN+U (U = 2.3 eV on Co)", "starting_structure": "a calculated one from the Materials Project"}, "ground_state": {"method": "r²SCAN+U", "program": "dft", "energy_above_hull_meV_per_atom": 11, "magnetic_order": "antiferromagnetic"}, "notes_on_the_results": {"notes": ["They are fitted to E = −Σ J e·e over pairs of unit vectors, so a positive J favours parallel spins. There are 7 couplings, out to 6.8 Å, which take in those of longer bonds. Of the couplings, 2 are too small to tell from none, and taken as none. The fit misses the energies by 0.52 meV per spin, where those energies span 130 meV per spin.", "All of one atom's couplings add up to: Co1 +134, Co2 +116 meV.", "In the model this order is stable against every small turn, so no spiral, canting or other order lies lower.", "In one direction its order has next to no stiffness, since its layers or chains are hardly coupled or since couplings cancel, and a lone layer or chain of such spins never quite orders. So the Monte Carlo's figure is only an estimate: the temperature at which the order spreads across the finite sample that was simulated, or across one of its layers. Whether and where the real crystal orders would depend on its anisotropy and on quantum fluctuations, which are left out.", "The magnons are from linear spin-wave theory without anisotropy, and a softer mode lies below the long waves, so no speed is given for them.", "With the same couplings, quantum spins that all had one S would have mean-field and Curie–Weiss temperatures (S + 1)/S times as large as these classical ones. But the model's moments differ in size, and if the real spins do too, no such factor holds.", "The remaining notes are on the crystal's structure and ground state.", "The crystal's relaxation began in space group Amm2 with 14 atoms in the primitive cell, and didn't keep that symmetry."]}, "run_times": {"this_property": ["r²SCAN+U single point, 13 runs (spin-polarised): from 31 s (28 atoms, 60 k-points) to 2.9 min (56 atoms, 30 k-points) on 16 vCPUs (AMD EPYC), summing to 17 min.", "UppASD, classical Heisenberg Monte Carlo temperature scan with the model's ground state and spin waves (4 spins and 14 couplings per cell, supercells of some thousands of spins): 32 s on 16 vCPUs (AMD EPYC).", "Together these used 4.7 vCPU-hours."]}}